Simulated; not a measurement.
{"formula": "Ca4RhCu3", "space_group": "Pmm2", "property": "plasma frequency and Fermi velocity", "method": {"name": "r²SCAN", "program": "The DFT code and BoltzTraP2 26.3.1", "known_error": "In our tests on 28 metals, its plasma frequencies missed the measured ones by 13% in the median and were mostly too high, most of all in the magnets Fe and FeSn, at 1.7 and 2.6 times the measured."}, "notes": ["BoltzTraP2 interpolated the bands from 1296 irreducible k-points. The sums over the Fermi surface are at 300 K, without spin–orbit coupling. The plasma frequency is Drude's, unscreened. All electrons are taken to have one mean free path λ, which isn't calculated. Correlations that make electrons heavier are left out."], "values": {"plasma_frequency_eV": 3.67, "rms_fermi_velocity_1e5_m_per_s": 4.87, "resistivity_times_mean_free_path_1e-16_ohm_m2": 19.3, "lowest_plasma_frequency_eV": 2.63, "highest_plasma_frequency_eV": 4.73, "resistivity_times_mean_free_path_along_best_axis_1e-16_ohm_m2": 12.4, "resistivity_times_mean_free_path_along_worst_axis_1e-16_ohm_m2": 31.6}, "structure": {"cell": {"a": 4.156, "b": 4.186, "c": 10.676}, "sites": [["Ca", "1a", 0, 0, 0], ["Ca", "1b", 0, 0.5, 0.2955], ["Ca", "1c", 0.5, 0, 0.5203], ["Ca", "1d", 0.5, 0.5, 0.7914], ["Rh", "1a", 0, 0, 0.714], ["Cu", "1b", 0, 0.5, 0.5893], ["Cu", "1c", 0.5, 0, 0.2072], ["Cu", "1d", 0.5, 0.5, 0.0957]], "relaxed_in": "r²SCAN", "starting_structure": "a calculated one from the Alexandria database"}, "ground_state": {"method": "r²SCAN", "program": "dft", "energy_above_hull_meV_per_atom": 23, "magnetic_order": "none"}, "notes_on_the_results": {"notes": ["The plasma frequency is 4.73 eV along b, 3.33 along a and 2.63 along c, with a root mean square of 3.67. On their own k-mesh, these sums have 0.50 states per eV and atom at the Fermi level.", "The resistivity times λ is 12.4 × 10⁻¹⁶ Ω m² along b, 23.3 along a and 31.6 along c, with a harmonic mean of 19.3."]}, "run_times": {"this_property": ["r²SCAN single point with band energies (8 atoms, 240 k-points, bands at 82 k-points): 34 s on 4 vCPUs (AMD EPYC).", "r²SCAN single point with band energies, 6 runs (8 atoms, 240 k-points): from 11 s (bands at 210 k-points) to 40 s (bands at 1,296 k-points) on 16 vCPUs (AMD EPYC), summing to 2.1 min.", "BoltzTraP2, band interpolation and Boltzmann transport, 4 runs (8 atoms, 5 bands): from 4 s (82 irreducible k-points) to 11 s (1,296 irreducible k-points) on 4 vCPUs (Intel Xeon), summing to 25 s.", "Together these used 38 vCPU-minutes."]}}